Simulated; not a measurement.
{"formula": "SrAu10Sn", "space_group": "Pmmm", "property": "relaxed structure and formation energy", "method": {"name": "r²SCAN", "program": "dft", "known_error": "On alloys and other crystals with few anions or none in our tests, it missed measured formation enthalpies by 0.05 eV per atom and volumes by 1.5% on average. Its competing phases and elements may have used any of our builds. Put on one zero, their energies agreed within 0.13 meV per atom in nine of ten, but about one magnetic run in fifty ended in another state."}, "notes": ["A learned potential took the relaxation's first steps, and DFT finished it. No distortion of lower symmetry was looked for, except any that an order of spins or orbitals brings, so the crystal may be unstable against one.", "The values with spin–orbit coupling rest on a further run, with no atom moved. All the others leave it out.", "The hull is built from a list of measured and predicted phases of these elements, in the same method. Most of those were relaxed by a learned potential and then loosely by DFT, which in a few left the potential's cell as it was.", "In our tests the cohesive energies of 22 transition metals missed by 0.4 eV per atom on average, and a compound carries its elements' errors in proportion.", "The states at the Fermi level are averaged over about 0.1 eV.", "A label such as Au1 counts that element's sites, in the structure's order.", "The formation energy is relative to fcc Sr (ferromagnetic in r²SCAN, unlike the real metal; the moments lower that metal by about 8 meV per Sr atom), fcc Au and grey Sn.", "Our list of phases has no other structure of this formula, so none was compared.", "r²SCAN puts grey tin, the reference for Sn, about 0.1 eV per atom too far below white tin, the metal (against the real difference in Mehl et al., arXiv:2010.07168). So a metal's formation energy can be about 0.1 eV too high for each Sn atom, as our fit to measured intermetallics also finds, with a wide scatter. That changes its energy above the hull only where elemental Sn is a competing phase."], "values": {"formation_energy_eV_per_atom": -0.203, "energy_above_hull_meV_per_atom": 60, "cohesive_energy_eV_per_atom": 3.48, "band_gap_eV": 0.0, "states_at_fermi_level_per_eV_per_atom": 0.37, "unenhanced_sommerfeld_coefficient_mJ_per_K2_per_mol_of_atoms": 0.88, "density_g_per_cm3": 14.34, "volume_Å3_per_atom": 20.99, "magnetic_order": "none", "formation_energy_with_spin_orbit_eV_per_atom": -0.204, "band_gap_with_spin_orbit_eV": 0.0, "states_at_fermi_level_with_spin_orbit_per_eV_per_atom": 0.4, "dimensions_of_bonding": 3, "is_polar": false, "nearest_neighbours_Å": {"Au–Au": 2.75, "Au–Sn": 3.04, "Sr–Au": 3.28}, "neighbours": {"Sr": "18 Au at 3.28 to 3.65 Å", "Au1": "8 Au (4 at 2.78 and 4 at 2.83 Å) and 4 Sn at 3.65 Å [distorted icosahedron]", "Au2": "8 Au (4 at 2.76 and 4 at 2.93 Å) and 4 Sr at 3.65 Å [distorted icosahedron]", "Au3": "9 Au at 2.78 to 3.19 Å, 2 Sn at 3.21 Å and 1 Sr at 3.28 Å", "Au4": "9 Au at 2.79 to 3.57 Å, 1 Sn at 3.04 Å and 2 Sr at 3.33 Å", "Au5": "8 Au at 2.75 to 2.88 Å and 2 Sr at 3.58 Å", "Sn": "18 Au (6 at 3.04 to 3.21 and 12 at 3.65 to 3.68 Å)"}, "lowest_mixture_of_other_formulas": [{"formula": "Sr2Au17", "space_group": "R-3m", "share_of_atoms": 0.792, "formation_energy_eV_per_atom": -0.305, "structure_is_from": "Alexandria"}, {"formula": "AuSn", "space_group": "P6_3/mmc", "share_of_atoms": 0.167, "formation_energy_eV_per_atom": -0.13, "structure_is_from": "the Materials Project"}, {"formula": "Au", "share_of_atoms": 0.042}], "energy_above_that_mixture_meV_per_atom": 60}, "structure": {"cell": {"a": 4.64, "b": 5.63, "c": 9.643}, "sites": [["Sr", "1a", 0, 0, 0], ["Au", "1d", 0.5, 0, 0.5], ["Au", "1f", 0.5, 0.5, 0], ["Au", "2q", 0, 0, 0.3405], ["Au", "2r", 0, 0.5, 0.185], ["Au", "4v", 0.5, 0.2445, 0.2441], ["Sn", "1g", 0, 0.5, 0.5]], "relaxed_in": "r²SCAN", "before_relaxation": {"source": "a calculated one from the Alexandria database", "space_group": "Pmmm", "cell": {"a": 4.67, "b": 5.68, "c": 9.784}, "sites": [["Sr", "1a", 0, 0, 0], ["Au", "1d", 0.5, 0, 0.5], ["Au", "1f", 0.5, 0.5, 0], ["Au", "2q", 0, 0, 0.3405], ["Au", "2r", 0, 0.5, 0.1772], ["Au", "4v", 0.5, 0.2467, 0.2468], ["Sn", "1g", 0, 0.5, 0.5]]}}, "notes_on_the_results": {"notes": ["The relaxed crystal is itself among the listed phases, one from Alexandria.", "No lower state came from starting with parallel spins."]}, "run_times": {"relaxation_and_ground_state": ["The learned potential PET-MAD, first guess at the structure, which DFT may not use (12 atoms): 12 s on 4 vCPUs (Intel Xeon).", "r²SCAN single point, 4 runs (12 atoms): from 8 s (140 k-points, light settings) to 14 s (140 k-points, spin-polarised, light settings) on 4 vCPUs, summing to 46 s.", "r²SCAN single point (12 atoms, 378 k-points): 29 s on 16 vCPUs (Intel Xeon).", "r²SCAN relaxation, 2 runs (12 atoms): 9 s (150 k-points, 5 steps) and 19 s (378 k-points, 4 steps) on 16 vCPUs.", "r²SCAN single point with band energies (12 atoms, 180 k-points, bands at 170 k-points): 28 s on 16 vCPUs (Intel Xeon).", "r²SCAN single point with density of states (12 atoms, 105 k-points, 840-point k-mesh for the density of states): 15 s on 16 vCPUs (AMD EPYC).", "r²SCAN+SOC single point with density of states (12 atoms, 105 k-points, 840-point k-mesh for the density of states): 79 s on 16 vCPUs (AMD EPYC).", "Together these used 52 vCPU-minutes."]}}